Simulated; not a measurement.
{"what": "The passage of one Mg atom through monolayer 1H-WSe₂ with a vacancy of one W and all its six Se neighbours.", "series": ["Metals through monolayer 1H-WSe₂ with a vacancy of one W and all its six Se neighbours (the metal changes)", "Mg through openings in monolayer 1H-WSe₂ (the opening changes)"], "method": "Plane-wave PAW DFT in our DFT code, with a smooth cutoff about 450 eV, Gaussian smearing of 0.01 eV, a dipole correction and a search for lower electronic states at each minimum and top. Structures, and every value that names no other method, are from r²SCAN+rVV10 on Γ alone, at its own lattice constant. The values of HSE06+rVV10, rev-vdW-DF2, RPBE are single points at those structures, and not their own minima or saddles. HSE06's rVV10 has our DFT code's own fitted damping. RPBE has no dispersion. Each value under energies includes the change that r²SCAN+rVV10 gave on a Γ-centred 3×3 k-mesh. The periodic cell is neutral, with one guest, and the sheet free-standing, with no substrate, metal film or field. Energies are static, with no zero-point or thermal terms, and with collinear spin and no spin–orbit coupling.", "search": "The learned potential PET-MAD-S 1.6 proposed the structures: it dropped the atom on up to ten spots of each face (or of one, where they're alike) and put it at 16 random places in the sheet, all within 3.9 Å of the defect's middle. The minima and tops given here were then relaxed in r²SCAN+rVV10, with every atom free and the cell fixed, the tops by a climbing elastic band. The atom was also dropped into the widest channel in r²SCAN+rVV10 itself. The path is the lowest over all those hops, which may be joined through copies by symmetry. Hops that looked far lower than the highest weren't climbed. No path was tried on which the atom stays behind in place of one of the sheet's, so a lower route may exist.", "lab_check": "The barriers are unchecked, as we found no measured one for a metal's passage through a known opening. Against related measurements, mostly on supported sheets or bulk crystals, r²SCAN+rVV10 missed two of our marks. Taking a top under the free atom's energy plus 0.3 eV as passable, it gave 4 of 5 reported outcomes (3 of them inferred with DFT's help), but not the only one that was blocked, Au at bilayer silica. For K on graphene it gave a binding 46% (0.46 eV) stronger, and a height just over 7% lower, than those on graphite, against marks of 25% and 7%. It met our marks on 6 bond lengths in graphene's holes (1.2% off on average; 4 are EXAFS fits of N-doped carbon powders) and on adatoms' sites and magnetism (5 of 6 right, but not Co's site).", "known_errors": "The search can miss a lower path or minimum. A second one, with other random starts and twice the effort, moved 5 of 58 random cases' barriers by over 0.1 eV: one down by 0.4 eV (53%), and four up by 8 to 14%. Another learned potential led DFT to a barrier over 0.1 eV lower in 2 of 27 (by 4 to 5%), and to such a deeper minimum in 1 of 28 (by 7% of its binding). Cells about twice as large moved 10 barriers by 0.05 eV on average (1.5% of their mean, but 45% of the smallest), and their binding energies by up to 7%, though the cases that depend most on the k-mesh weren't among them. In 4 cases VASP, on the same structures, differed by up to 0.02 eV in the barrier (at most 8%) and up to 0.13 eV in the binding energy (29% of that one).", "definitions": "A minimum counts if the guest has pulled none of the sheet's atoms from its place and lies within 4.7 Å of the defect's axis, or else only where no other was found. A landing is the lowest such one that an atom dropped from that side relaxed into, which can lie within the sheet, or at which the proposed paths stopped at over 2.2 Å from the middle on that side, if the way from there has the same top. A barrier is the path's top over that landing, so it leaves out the energy to get away again afterwards. The binding energy is the free atom's and the empty sheet's, less that of the deepest minimum that counts, which needn't lie on the path. A height is over the sheet's middle plane, as that lies about the atom. The solid metal is hcp Mg.", "empty_sheet": {"cell": "W26Se48", "unstrained_lattice_constant_A": 3.299, "faces_are_alike": true, "widest_straight_channel_radius_to_the_nuclei_A": 3.27, "cell_moment_muB": {"r²SCAN+rVV10": 0.0, "HSE06+rVV10": 0.0, "rev-vdW-DF2": 0.0, "RPBE": 0.0}, "highest_filled_and_lowest_empty_level_from_the_upper_vacuum_eV": {"r²SCAN+rVV10": [-5.24, -4.92], "HSE06+rVV10": [-5.53, -4.79]}, "about": "This is the lowest form that was found from starts near the plain cut. One whose atoms have hopped to other sites could be lower.", "largest_move_as_the_opening_relaxed_A": 0.46}, "free_atom_moment_muB": {"r²SCAN+rVV10": 0.0, "HSE06+rVV10": 0.0, "rev-vdW-DF2": 0.0, "RPBE": 0.0}, "outcome": "From above the atom relaxes as far as it does from below, so no barrier was found on the way in. What holds it back is the depth of its minimum. In r²SCAN+rVV10 the opening holds the atom 3.8 eV more tightly than the perfect sheet does, so getting away costs more than passing.", "energies": {"barrier_from_above_eV": {"r²SCAN+rVV10": 0.0}, "binding_energy_eV": {"r²SCAN+rVV10": 4.09, "HSE06+rVV10": 4.05, "rev-vdW-DF2": 3.66, "RPBE": 3.47}, "deepest_minimum_over_the_solid_metal_eV": {"r²SCAN+rVV10": -2.27}, "deepest_minimum_over_an_adatom_on_the_perfect_sheet_eV": {"r²SCAN+rVV10": -3.82, "HSE06+rVV10": -3.75, "rev-vdW-DF2": -3.41, "RPBE": -3.52}}, "agreement": {"binding_energy": "The 4 functionals span 0.62 eV (15% of r²SCAN+rVV10's value), and agree on the sign."}, "landing_from_above": {"height_A": -0.01, "nearest_neighbours_A": {"W": [3.18, 3.18, 3.18, 3.18, 3.18, 3.18]}, "guest_hirshfeld_moment_muB": 0.0, "guest_bader_charge_e": 1.46, "largest_move_of_a_sheet_atom_A": 0.1, "cell_moment_muB": {"r²SCAN+rVV10": 0.0, "HSE06+rVV10": 0.0, "rev-vdW-DF2": 0.0, "RPBE": 0.0}, "highest_filled_and_lowest_empty_level_from_the_upper_vacuum_eV": {"r²SCAN+rVV10": [-5.4, -5.13], "HSE06+rVV10": [-5.63, -5.11]}}, "deepest_minimum": {"height_A": -0.0, "nearest_neighbours_A": {"W": [3.15, 3.15, 3.15, 3.16, 3.2, 3.2]}, "guest_hirshfeld_moment_muB": 0.02, "guest_bader_charge_e": 1.47, "largest_move_of_a_sheet_atom_A": 0.16, "cell_moment_muB": {"r²SCAN+rVV10": 2.0, "HSE06+rVV10": 2.0, "rev-vdW-DF2": 2.0, "RPBE": 2.0}, "highest_filled_and_lowest_empty_level_from_the_upper_vacuum_eV": {"r²SCAN+rVV10": [-5.31, -5.12], "HSE06+rVV10": [-5.52, -5.07]}}, "structures": {"about": "Cartesian positions in Å, from r²SCAN+rVV10, of the guest and of 24 of the sheet's atoms about its way.", "cell": [[14.846, 8.572, 0.0], [-14.846, 8.572, 0.0], [0.0, 0.0, 17.0]], "empty": ["W 3.24 -0.38 0.00", "Se 4.90 -1.01 1.70", "Se 4.90 -1.01 -1.70", "Se -2.94 1.70 1.58", "Se -2.94 1.70 -1.58", "W -1.34 2.98 0.00", "Se -1.60 4.74 1.70", "Se -1.60 4.74 -1.70", "W 1.35 2.98 0.00", "Se 2.91 1.67 1.58", "Se 2.91 1.67 -1.58", "Se 1.60 4.74 1.71", "Se 1.60 4.74 -1.71", "W -1.91 -2.66 0.00", "Se 0.01 -3.35 1.58", "Se 0.01 -3.35 -1.58", "W 1.95 -2.62 0.00", "Se 3.32 -3.74 1.70", "Se 3.32 -3.74 -1.70", "Se -3.31 -3.75 1.71", "Se -3.31 -3.75 -1.71", "Se -4.90 -0.99 1.70", "Se -4.90 -0.99 -1.70", "W -3.25 -0.33 0.00"], "landing_from_above": ["Mg 0.00 0.00 -0.01", "W 3.16 -0.32 0.00", "Se 4.87 -0.99 1.69", "Se 4.87 -0.99 -1.69", "Se -2.86 1.65 1.63", "Se -2.87 1.65 -1.63", "W -1.30 2.90 0.00", "Se -1.58 4.71 1.69", "Se -1.58 4.71 -1.69", "W 1.30 2.90 0.00", "Se 2.86 1.65 1.63", "Se 2.87 1.65 -1.63", "Se 1.58 4.71 1.69", "Se 1.58 4.71 -1.69", "W -1.86 -2.58 0.00", "Se 0.00 -3.31 1.63", "Se 0.00 -3.31 -1.63", "W 1.86 -2.58 0.00", "Se 3.29 -3.73 1.69", "Se 3.29 -3.73 -1.69", "Se -3.29 -3.73 1.69", "Se -3.29 -3.73 -1.69", "Se -4.87 -0.99 1.69", "Se -4.87 -0.99 -1.69", "W -3.16 -0.32 0.00"], "deepest_minimum": ["Mg 0.00 -0.07 0.00", "W 3.15 -0.32 0.00", "Se 4.86 -0.97 1.68", "Se 4.86 -0.97 -1.68", "Se -2.96 1.69 1.63", "Se -2.96 1.69 -1.63", "W -1.38 2.82 0.00", "Se -1.60 4.68 1.67", "Se -1.60 4.68 -1.67", "W 1.38 2.82 0.00", "Se 2.96 1.69 1.63", "Se 2.96 1.69 -1.63", "Se 1.60 4.68 1.67", "Se 1.60 4.68 -1.67", "W -1.89 -2.59 0.00", "Se 0.00 -3.30 1.62", "Se 0.00 -3.30 -1.62", "W 1.89 -2.59 0.00", "Se 3.30 -3.73 1.69", "Se 3.30 -3.73 -1.69", "Se -3.30 -3.73 1.69", "Se -3.30 -3.73 -1.69", "Se -4.86 -0.97 1.68", "Se -4.86 -0.97 -1.68", "W -3.15 -0.32 0.00"]}, "run_times": ["relaxation with r²SCAN+rVV10 in our DFT code (3 atoms): 8 s on 8 vCPUs (AMD EPYC).", "starting structures, relaxed by the learned potential PET-MAD-S 1.6 (74 atoms): 56 s on 4 vCPUs (AMD EPYC).", "r²SCAN+rVV10 relaxations in our DFT code, with searches for lower electronic states, 22 runs (74 to 75 atoms): 277 to 1,868 s each on 16 vCPUs (AMD EPYC).", "a search for resting places and paths, by the learned potential PET-MAD-S 1.6 (75 atoms): 174 s on 8 vCPUs (AMD EPYC).", "single points in our DFT code, with searches for lower electronic states, by r²SCAN+rVV10, rev-vdW-DF2, RPBE, 4 runs (1 to 75 atoms): 26 to 1,601 s each on 16 vCPUs (AMD EPYC).", "HSE06+rVV10 single point in our DFT code, started from r²SCAN+rVV10's, with searches for lower electronic states, 2 runs (1 to 75 atoms): 22 to 203 s each on one H100.", "HSE06+rVV10 single point in our DFT code, started from r²SCAN+rVV10's, with searches for lower electronic states, 2 runs (74 to 75 atoms): 86 to 120 s each on one H200.", "r²SCAN+rVV10 relaxation of the solid metal in our DFT code (2 atoms): 8 s on 8 vCPUs (AMD EPYC)."]}